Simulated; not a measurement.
{"series": "Knocking atoms off bare W(110), then modified (added O: 12 in the cell, or 14.2 per nm²), along the normal", "what_changes": "the kicked atoms", "about": "These values are gathered from the members' own records, and the series may have further members that aren't given here. A pair of members is compared in the methods that have both. The methods disagree on it if two put it in opposite orders, each by more than any stated margin, and it's otherwise too close to tell if one is within that margin. Signs are counted likewise. A percentage is null where the mean size is within the margin. Agreement between methods doesn't show that they're right.", "quantities": [{"quantity": "the least kick that takes it off, in eV", "methods_and_checks": ["Molecular dynamics in r²SCAN in VASP, on few k-points, with each threshold found to within 3%. Where surfaces are compared, each has one site, chosen for its few bonds to the host, and beside a foreign atom if any is. It needn't be the easiest site. A group's atoms all get the same velocity, and the threshold for a recoil of just one of them could be quite different. A sample was searched again in other functionals. Three thresholds in r²SCAN were checked against electron-beam damage. A threshold's largest part is the energy to free an atom, which was checked by 24 elements' cohesive energies, without zero-point or spin–orbit terms. In r²SCAN those are a mean of 0.36 eV (6%) off, and the differences between elements 0.51 eV (25%), of which 94% have the right sign. The three thresholds meet the marks that were set beforehand, but those differences miss theirs, of 20%, so a comparison between elemental solids is rough."], "members": [{"member": "O from atom 60, with 3 bonds to W", "r²SCAN": 7.03}, {"member": "W from atom 48, with 13 bonds to O and W", "note": "WO₂ leaves. It probably has to squeeze past another atom.", "r²SCAN": 14.2}]}, {"quantity": "the frozen removal energy, in eV", "methods_and_checks": ["In VASP, on few k-points. The energy to take the kicked atoms far away with every atom frozen, theirs and the slab's, as single points on the r²SCAN structure. The slab and the free atoms are each neutral, and each the lowest that a few starting spins led to. The other methods start from r²SCAN's electronic states, and only rVV10 has long-range dispersion. Nothing relaxes, so it's more than a desorption energy. It can't be measured."], "members": [{"member": "O from atom 60, with 3 bonds to W", "r²SCAN": 6.76, "r²SCAN+rVV10": 6.89, "PBEsol": 7.36, "RPBE": 6.24}, {"member": "W from atom 48, with 13 bonds to O and W", "r²SCAN": 12.7, "r²SCAN+rVV10": 13.13, "PBEsol": 13.82, "RPBE": 11.4}], "agreement": {"margin": 0.1, "all methods": {"on_each_member's_sign": {"agree": 2, "disagree": 0}, "on_each_pair's_order": {"agree": 1, "disagree": 0}}, "r²SCAN+rVV10 against r²SCAN": {"on_each_member's_sign": {"agree": 2, "disagree": 0}, "on_each_pair's_order": {"agree": 1, "disagree": 0}, "mean_difference": 0.28, "mean_absolute_difference_as_percent_of_the_mean_size": 2.9, "mean_absolute_difference_in_changes_between_members_as_percent_of_their_mean_size": 5.1}, "PBEsol against r²SCAN": {"on_each_member's_sign": {"agree": 2, "disagree": 0}, "on_each_pair's_order": {"agree": 1, "disagree": 0}, "mean_difference": 0.86, "mean_absolute_difference_as_percent_of_the_mean_size": 8.8, "mean_absolute_difference_in_changes_between_members_as_percent_of_their_mean_size": 8.8}, "RPBE against r²SCAN": {"on_each_member's_sign": {"agree": 2, "disagree": 0}, "on_each_pair's_order": {"agree": 1, "disagree": 0}, "mean_difference": -0.91, "mean_absolute_difference_as_percent_of_the_mean_size": 9.4, "mean_absolute_difference_in_changes_between_members_as_percent_of_their_mean_size": 13.1}}}]}